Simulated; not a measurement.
{"formula": "Ba6Y2Co4O15", "space_group": "P2/c", "property": "a calculation that gave no result", "of": {"calculation": "the electrons' response", "settings": {"functional": "hse06"}}, "method": {"name": "the electrons' response in HSE06, for the crystal as relaxed in r²SCAN+U (U = 2.3 eV on Co)", "program": "dft"}, "notes": ["The remaining notes are on the crystal's structure and ground state.", "In our tests on oxides, the gap in r²SCAN with a U missed measured ones by 0.5 eV on average, and was about as often too wide as too narrow.", "r²SCAN+U can choose the wrong magnetic order, or give one to a crystal that really has none."], "structure": {"cell": {"a": 7.982, "b": 5.981, "c": 18.304, "beta": 90.97}, "sites": [["Ba", "2e", 0, 0.2089, 0.25], ["Ba", "2f", 0.5, 0.1707, 0.25], ["Ba", "4g", 0.0199, 0.2506, 0.5888], ["Ba", "4g", 0.4975, 0.2529, 0.9224], ["Y", "4g", 0.2456, 0.2469, 0.411], ["Co", "4g", 0.2338, 0.2789, 0.763], ["Co", "4g", 0.2464, 0.2467, 0.0637], ["O", "2e", 0, 0.6934, 0.25], ["O", "4g", 0.0422, 0.269, 0.1074], ["O", "4g", 0.2351, 0.0111, 0.5029], ["O", "4g", 0.2345, 0.484, 0.993], ["O", "4g", 0.2494, 0.0472, 0.8359], ["O", "4g", 0.2796, 0.4589, 0.3095], ["O", "4g", 0.3005, 0.1467, 0.6808], ["O", "4g", 0.4685, 0.2575, 0.0892]], "relaxed_in": "r²SCAN+U (U = 2.3 eV on Co)", "starting_structure": "a calculated one from the Materials Project"}, "ground_state": {"method": "r²SCAN+U", "program": "dft", "energy_above_hull_meV_per_atom": 0, "magnetic_order": "antiferromagnetic"}, "notes_on_the_results": {"notes": ["It was stopped before it finished."]}, "run_times": {"this_calculation": ["HSE06 single point, unfinished (108 atoms, 4 k-points, spin-polarised): 5.0 h on 32 vCPUs (Intel Xeon)."]}}